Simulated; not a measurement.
{"material": "amorphous ZrO₂ on InP", "family": "amorphous insulators on silicon, germanium and other cubic channels", "design": {"channel": "InP", "host": "Zr", "guest": null, "share": 0.3, "nitrogen": 0}, "what": "one periodic stack of amorphous ZrO₂ and InP(001), with two interfaces", "formula": "In48Zr46O104P40", "method": "A stack is periodic, with two abrupt interfaces on InP(001), and has no native oxide, interlayer, hydrogen or fixed charge. Both of the channel's faces end in In. The insulator has just enough extra anions to take the electrons of the faces' cut bonds. The insulator was melted and quenched between the faces by the learned potential PET-MAD, with every mass set to 25 u, under restraints that keep the channel whole, its back bonds free of anions, the anions apart and the film unpolarised. Then r²SCAN relaxed it for up to about eight steps at one k-point, with the channel's inner planes held, and lined up the two sides by the potentials at their atoms. The insulator's edges are medians over 6 cells of the glass alone, which PET-MAD quenched and r²SCAN relaxed. They are from PBE0 with 1/ε∞ of exact exchange, in one snapshot of PET-MAD's zero-point and 300 K vibrations. The channel's edges are HSE06's at r²SCAN's lattice, with the valence edge raised as spin–orbit coupling raises r²SCAN's. The code is our DFT code, but for the channel's lattice and spin–orbit shift and the glass's ε∞, which are VASP's.", "check_against_measurements": {"summary": "This method failed its check, against internal photoemission from one group on 12 channels and photoemission from seven groups on silicon. Between channels, a change in the insulator's conduction edge over the channel's valence edge was 0.68 eV off (root mean square), where 0.5 was allowed and predicting no change gives 0.70. A change of insulator was 0.69 eV off for electrons, against 0.64, and 0.87 for holes, against 0.92. Without silica, both were about twice as far off as predicting no change. Against internal photoemission, the conduction edges of insulators other than silica lay 0.5 eV too low on silicon, on average, and 0.5 eV too high on germanium. Barriers for holes were 0.7 eV too high on average, and Al₂O₃'s and HfO₂'s on silicon 0.9 to 2.3 eV too high. Nine of the alloy channels weren't compared, SiGe among them. The channel's gap, which the barrier for electrons subtracts, is unchecked, as are the density, the permittivity and the bonds.", "properties": {}}, "caveats": ["The potential feels no long-range field, and it sets where the ions near the interface end up, and so the interface's dipole. Melting eight pairs again in r²SCAN moved their mean barriers by up to 0.7 eV, and the standard errors leave that out.", "A stack has a gap if r²SCAN gives it over 0.3 eV at its one k-point. The others are averaged in, and the mean is unsound if they are the majority.", "By our own rule, a cell is partly crystallised if its cations' strongest Bragg peak is over half a perfect crystal's. Glassy ones have 0.15 to 0.4 of it, and some lie between.", "The hybrid's gaps of these glasses can miss those of real films by about 2 eV either way. Silica's is 9.9 eV against a measured 8.9 (Afanas'ev and Stesmans, 2000)."], "this_stack": {"electron_barrier_ev": 1.677, "hole_barrier_ev": 2.441, "r2scan_gap_at_one_k_point_ev": 1.667}, "mean_of_all_stacks": {"electron_barrier_ev": 2.071, "hole_barrier_ev": 2.048, "percent_with_a_gap": 100.0}, "partly_crystallised": false, "strongest_bragg_peak_of_the_cations": 0.277, "mean_atom_of_the_channel_faces": {"bonds_to_insulator_anions": 2.5, "bonds_to_insulator_cations": 0.062, "bonds_along_the_face": 0.0, "share_with_under_four_bonds": 0.0}, "largest_force_left_ev_angstrom": 0.205, "quench_ps": 13.8, "structure_from_learned_potential": {"lattice_angstrom": [[11.81, 0.0, 0.0], [0.0, 11.81, 0.0], [0.0, 0.0, 31.544]], "sites_fractional": [["In", 0.987, 0.993, 0.4673], ["In", 0.2221, 0.228, 0.4767], ["In", 0.9964, 0.4972, 0.4604], ["In", 0.2232, 0.717, 0.4795], ["In", 0.4927, 0.058, 0.4759], ["In", 0.7684, 0.2578, 0.4633], ["In", 0.4896, 0.5135, 0.4709], ["In", 0.739, 0.7617, 0.4756], ["P", 0.129, 0.3673, 0.4198], ["P", 0.362, 0.1348, 0.4198], ["P", 0.1304, 0.8678, 0.4285], ["P", 0.363, 0.6298, 0.4241], ["P", 0.6224, 0.3845, 0.4251], ["P", 0.8747, 0.1189, 0.4168], ["P", 0.6106, 0.887, 0.4285], ["P", 0.8654, 0.6344, 0.4236], ["In", 0.0012, 0.2489, 0.3732], ["In", 0.2497, 0.995, 0.3758], ["In", 0.9998, 0.7502, 0.3765], ["In", 0.2493, 0.4981, 0.3745], ["In", 0.5013, 0.2539, 0.3758], ["In", 0.74, 0.9924, 0.3755], ["In", 0.5005, 0.7551, 0.3778], ["In", 0.7492, 0.5037, 0.3755], ["P", 0.125, 0.125, 0.3276], ["P", 0.375, 0.375, 0.3276], ["P", 0.125, 0.625, 0.3276], ["P", 0.375, 0.875, 0.3276], ["P", 0.625, 0.125, 0.3276], ["P", 0.875, 0.375, 0.3276], ["P", 0.625, 0.625, 0.3276], ["P", 0.875, 0.875, 0.3276], ["In", 0.0, 0.0, 0.2808], ["In", 0.25, 0.25, 0.2808], ["In", 0.0, 0.5, 0.2808], ["In", 0.25, 0.75, 0.2808], ["In", 0.5, 0.0, 0.2808], ["In", 0.75, 0.25, 0.2808], ["In", 0.5, 0.5, 0.2808], ["In", 0.75, 0.75, 0.2808], ["P", 0.125, 0.375, 0.234], ["P", 0.375, 0.125, 0.234], ["P", 0.125, 0.875, 0.234], ["P", 0.375, 0.625, 0.234], ["P", 0.625, 0.375, 0.234], ["P", 0.875, 0.125, 0.234], ["P", 0.625, 0.875, 0.234], ["P", 0.875, 0.625, 0.234], ["In", 0.0, 0.25, 0.1872], ["In", 0.25, 0.0, 0.1872], ["In", 0.0, 0.75, 0.1872], ["In", 0.25, 0.5, 0.1872], ["In", 0.5, 0.25, 0.1872], ["In", 0.75, 0.0, 0.1872], ["In", 0.5, 0.75, 0.1872], ["In", 0.75, 0.5, 0.1872], ["P", 0.125, 0.125, 0.1404], ["P", 0.375, 0.375, 0.1404], ["P", 0.125, 0.625, 0.1404], ["P", 0.375, 0.875, 0.1404], ["P", 0.625, 0.125, 0.1404], ["P", 0.875, 0.375, 0.1404], ["P", 0.625, 0.625, 0.1404], ["P", 0.875, 0.875, 0.1404], ["In", 0.0006, 0.9995, 0.0918], ["In", 0.252, 0.2484, 0.0925], ["In", 0.9977, 0.5044, 0.0945], ["In", 0.2503, 0.7481, 0.0935], ["In", 0.4953, 0.0091, 0.0924], ["In", 0.7491, 0.2481, 0.0921], ["In", 0.5037, 0.4977, 0.0923], ["In", 0.752, 0.75, 0.0938], ["P", 0.1271, 0.3814, 0.0511], ["P", 0.3689, 0.1254, 0.0399], ["P", 0.1235, 0.8671, 0.0452], ["P", 0.373, 0.6197, 0.047], ["P", 0.6249, 0.3713, 0.0433], ["P", 0.8729, 0.1224, 0.0446], ["P", 0.6337, 0.8875, 0.0498], ["P", 0.876, 0.6263, 0.0463], ["In", 0.9945, 0.2655, 0.0045], ["In", 0.2517, 0.9765, 0.9958], ["In", 0.0077, 0.7333, 0.9946], ["In", 0.2408, 0.4912, 0.9981], ["In", 0.4848, 0.2658, 0.9938], ["In", 0.7671, 0.9814, 0.9942], ["In", 0.4868, 0.7708, 0.0129], ["In", 0.775, 0.4795, 1.0], ["O", 0.3564, 0.8658, 0.7941], ["O", 0.3488, 0.8832, 0.702], ["Zr", 0.1032, 0.4307, 0.873], ["O", 0.0845, 0.2585, 0.8785], ["Zr", 0.8651, 0.8191, 0.5589], ["O", 0.3219, 0.8198, 0.8939], ["O", 0.6951, 0.8652, 0.5328], ["O", 0.9358, 0.5008, 0.8769], ["O", 0.587, 0.6315, 0.5022], ["O", 0.9598, 0.7016, 0.5892], ["O", 0.5667, 0.2002, 0.9394], ["O", 0.3796, 0.4545, 0.5232], ["Zr", 0.3454, 0.7463, 0.5991], ["O", 0.8855, 0.8298, 0.8807], ["O", 0.7313, 0.8039, 0.7203], ["O", 0.8496, 0.6637, 0.6764], ["O", 0.7335, 0.6171, 0.867], ["O", 0.3759, 0.5937, 0.9148], ["Zr", 0.4661, 0.986, 0.6693], ["O", 0.0624, 0.4846, 0.8118], ["Zr", 0.8728, 0.7071, 0.7372], ["O", 0.738, 0.2958, 0.6786], ["Zr", 0.0041, 0.2994, 0.6501], ["O", 0.2084, 0.4547, 0.7503], ["O", 0.8162, 0.0198, 0.7024], ["O", 0.712, 0.4278, 0.8271], ["Zr", 0.4747, 0.5551, 0.664], ["Zr", 0.6756, 0.4423, 0.8912], ["O", 0.2729, 0.6954, 0.5456], ["O", 0.146, 0.0013, 0.939], ["Zr", 0.6816, 0.7378, 0.6638], ["Zr", 0.9848, 0.2543, 0.5291], ["O", 0.5249, 0.7023, 0.6958], ["O", 0.5137, 0.7416, 0.5803], ["O", 0.7414, 0.2518, 0.6005], ["O", 0.0616, 0.4445, 0.6868], ["O", 0.145, 0.3507, 0.5229], ["Zr", 0.7556, 0.249, 0.8066], ["O", 0.3119, 0.6767, 0.6597], ["Zr", 0.1942, 0.8147, 0.688], ["O", 0.2672, 0.4072, 0.8489], ["O", 0.7026, 0.0374, 0.5988], ["O", 0.9024, 0.3875, 0.9776], ["Zr", 0.974, 0.0722, 0.7135], ["O", 0.8583, 0.0716, 0.9365], ["Zr", 0.9863, 0.5922, 0.6316], ["O", 0.6003, 0.8922, 0.6495], ["O", 0.2032, 0.0726, 0.8519], ["Zr", 0.28, 0.9193, 0.8451], ["O", 0.6279, 0.1646, 0.4885], ["O", 0.1895, 0.4591, 0.927], ["O", 0.6475, 0.1742, 0.8561], ["Zr", 0.6688, 0.1533, 0.5514], ["Zr", 0.4721, 0.184, 0.8716], ["O", 0.9397, 0.1298, 0.6498], ["Zr", 0.9674, 0.6766, 0.8905], ["O", 0.731, 0.7729, 0.6028], ["O", 0.1356, 0.623, 0.869], ["O", 0.5469, 0.6692, 0.7887], ["Zr", 0.2342, 0.683, 0.9171], ["Zr", 0.4696, 0.81, 0.7532], ["O", 0.3438, 0.1531, 0.5154], ["O", 0.4398, 0.4559, 0.7912], ["O", 0.9488, 0.6875, 0.8239], ["Zr", 0.5107, 0.8959, 0.9195], ["O", 0.4139, 0.9242, 0.6072], ["O", 0.3284, 0.3037, 0.5965], ["O", 0.1707, 0.6478, 0.9766], ["O", 0.9777, 0.571, 0.7529], ["O", 0.5388, 0.9534, 0.7278], ["O", 0.7607, 0.6156, 0.7784], ["Zr", 0.9771, 0.9433, 0.9224], ["O", 0.6437, 0.5797, 0.6368], ["O", 0.5311, 0.3752, 0.6444], ["Zr", 0.7, 0.9611, 0.7511], ["O", 0.882, 0.3714, 0.7804], ["Zr", 0.1067, 0.661, 0.7916], ["Zr", 0.3168, 0.3437, 0.7887], ["Zr", 0.9675, 0.8821, 0.8169], ["Zr", 0.6768, 0.7483, 0.8201], ["Zr", 0.5917, 0.8977, 0.582], ["O", 0.8288, 0.1793, 0.5249], ["O", 0.4001, 0.8923, 0.9728], ["O", 0.6367, 0.4557, 0.5689], ["Zr", 0.5927, 0.494, 0.7759], ["O", 0.6179, 0.8024, 0.8789], ["O", 0.8994, 0.8757, 0.9756], ["O", 0.4184, 0.5537, 0.6021], ["O", 0.9699, 0.9419, 0.5838], ["O", 0.982, 0.2417, 0.7187], ["O", 0.0702, 0.7834, 0.9257], ["O", 0.3902, 0.1278, 0.6457], ["Zr", 0.0509, 0.1489, 0.8251], ["O", 0.5692, 0.4762, 0.7142], ["O", 0.0113, 0.2705, 0.5897], ["O", 0.5978, 0.1246, 0.6806], ["O", 0.8836, 0.4453, 0.6306], ["O", 0.4024, 0.2199, 0.8179], ["O", 0.7634, 0.3168, 0.9112], ["O", 0.1352, 0.8232, 0.8259], ["Zr", 0.7157, 0.4061, 0.6275], ["Zr", 0.4656, 0.3964, 0.5762], ["O", 0.1295, 0.2162, 0.968], ["Zr", 0.317, 0.2806, 0.6612], ["O", 0.8941, 0.2003, 0.8361], ["O", 0.091, 0.9648, 0.6851], ["O", 0.0013, 0.0298, 0.7773], ["Zr", 0.1871, 0.1623, 0.9153], ["O", 0.1982, 0.8504, 0.6248], ["O", 0.5198, 0.0262, 0.5442], ["Zr", 0.7176, 0.1552, 0.9144], ["O", 0.2181, 0.6855, 0.7413], ["O", 0.072, 0.1336, 0.4966], ["O", 0.6755, 0.5406, 0.945], ["O", 0.5919, 0.8789, 0.795], ["O", 0.7959, 0.6647, 0.5316], ["Zr", 0.0959, 0.9947, 0.6169], ["O", 0.9973, 0.005, 0.8614], ["O", 0.1216, 0.5783, 0.4997], ["O", 0.4, 0.2742, 0.7213], ["O", 0.7382, 0.1083, 0.7749], ["O", 0.088, 0.6767, 0.674], ["O", 0.4366, 0.014, 0.8787], ["O", 0.5183, 0.3804, 0.8843], ["O", 0.6429, 0.9887, 0.9399], ["O", 0.3819, 0.3983, 0.9718], ["O", 0.2112, 0.0731, 0.5856], ["O", 0.3296, 0.4552, 0.675], ["O", 0.8072, 0.8531, 0.7925], ["Zr", 0.0421, 0.3847, 0.7517], ["Zr", 0.3615, 0.4279, 0.9075], ["O", 0.6298, 0.3164, 0.7643], ["O", 0.014, 0.7935, 0.7562], ["O", 0.5828, 0.7601, 0.9577], ["Zr", 0.207, 0.4948, 0.5463], ["Zr", 0.202, 0.5516, 0.6958], ["O", 0.1265, 0.5179, 0.6011], ["Zr", 0.7531, 0.1314, 0.6506], ["Zr", 0.3753, 0.1182, 0.5755], ["Zr", 0.7131, 0.7004, 0.9242], ["O", 0.1592, 0.2377, 0.664], ["O", 0.9044, 0.37, 0.4913], ["O", 0.1365, 0.2653, 0.7872], ["O", 0.5249, 0.2341, 0.5698], ["Zr", 0.8755, 0.5165, 0.8143], ["O", 0.3403, 0.2356, 0.9099], ["O", 0.8726, 0.6636, 0.9438], ["Zr", 0.6497, 0.6322, 0.5606], ["Zr", 0.5695, 0.2896, 0.7061], ["O", 0.9027, 0.8618, 0.4978]]}, "structure_after_r2scan": {"lattice_angstrom": [[11.81, 0.0, 0.0], [0.0, 11.81, 0.0], [0.0, 0.0, 31.544]], "sites_fractional": [["In", 0.9843, 0.9797, 0.4647], ["In", 0.2196, 0.2063, 0.475], ["In", 0.0002, 0.4885, 0.4631], ["In", 0.2217, 0.7005, 0.4806], ["In", 0.4919, 0.0513, 0.4723], ["In", 0.7654, 0.2522, 0.4622], ["In", 0.4878, 0.5078, 0.4695], ["In", 0.7411, 0.7521, 0.4737], ["P", 0.1304, 0.3609, 0.4209], ["P", 0.362, 0.1324, 0.4169], ["P", 0.1324, 0.8577, 0.4284], ["P", 0.3614, 0.626, 0.4236], ["P", 0.6227, 0.3821, 0.4241], ["P", 0.8732, 0.1139, 0.4164], ["P", 0.6111, 0.8826, 0.4283], ["P", 0.8699, 0.6266, 0.4244], ["In", 0.9999, 0.2476, 0.3737], ["In", 0.2464, 0.991, 0.3754], ["In", 0.9988, 0.7468, 0.3766], ["In", 0.246, 0.4942, 0.3749], ["In", 0.5015, 0.2539, 0.3749], ["In", 0.7377, 0.99, 0.375], ["In", 0.4987, 0.7534, 0.3777], ["In", 0.7496, 0.5023, 0.3754], ["P", 0.125, 0.125, 0.3276], ["P", 0.375, 0.375, 0.3276], ["P", 0.125, 0.625, 0.3276], ["P", 0.375, 0.875, 0.3276], ["P", 0.625, 0.125, 0.3276], ["P", 0.875, 0.375, 0.3276], ["P", 0.625, 0.625, 0.3276], ["P", 0.875, 0.875, 0.3276], ["In", 0.0, 0.0, 0.2808], ["In", 0.25, 0.25, 0.2808], ["In", 0.0, 0.5, 0.2808], ["In", 0.25, 0.75, 0.2808], ["In", 0.5, 0.0, 0.2808], ["In", 0.75, 0.25, 0.2808], ["In", 0.5, 0.5, 0.2808], ["In", 0.75, 0.75, 0.2808], ["P", 0.125, 0.375, 0.234], ["P", 0.375, 0.125, 0.234], ["P", 0.125, 0.875, 0.234], ["P", 0.375, 0.625, 0.234], ["P", 0.625, 0.375, 0.234], ["P", 0.875, 0.125, 0.234], ["P", 0.625, 0.875, 0.234], ["P", 0.875, 0.625, 0.234], ["In", 0.0, 0.25, 0.1872], ["In", 0.25, 0.0, 0.1872], ["In", 0.0, 0.75, 0.1872], ["In", 0.25, 0.5, 0.1872], ["In", 0.5, 0.25, 0.1872], ["In", 0.75, 0.0, 0.1872], ["In", 0.5, 0.75, 0.1872], ["In", 0.75, 0.5, 0.1872], ["P", 0.125, 0.125, 0.1404], ["P", 0.375, 0.375, 0.1404], ["P", 0.125, 0.625, 0.1404], ["P", 0.375, 0.875, 0.1404], ["P", 0.625, 0.125, 0.1404], ["P", 0.875, 0.375, 0.1404], ["P", 0.625, 0.625, 0.1404], ["P", 0.875, 0.875, 0.1404], ["In", 0.9985, 0.0018, 0.0917], ["In", 0.2525, 0.2474, 0.0928], ["In", 0.997, 0.5044, 0.0942], ["In", 0.2513, 0.747, 0.0942], ["In", 0.4967, 0.0075, 0.0922], ["In", 0.7491, 0.2474, 0.0918], ["In", 0.5055, 0.4961, 0.0923], ["In", 0.7527, 0.7485, 0.0935], ["P", 0.1245, 0.3774, 0.0509], ["P", 0.3669, 0.1231, 0.0395], ["P", 0.1244, 0.8684, 0.0465], ["P", 0.3708, 0.6161, 0.0476], ["P", 0.6245, 0.3677, 0.0414], ["P", 0.8705, 0.123, 0.0424], ["P", 0.6326, 0.8833, 0.0484], ["P", 0.8752, 0.6242, 0.0441], ["In", 0.992, 0.268, 0.0025], ["In", 0.2463, 0.9772, 0.9954], ["In", 0.0122, 0.7364, 0.9963], ["In", 0.2385, 0.4899, 0.9991], ["In", 0.4822, 0.2595, 0.9925], ["In", 0.7679, 0.9747, 0.9935], ["In", 0.478, 0.7716, 0.0133], ["In", 0.7768, 0.473, 0.9979], ["O", 0.3502, 0.8617, 0.7932], ["O", 0.3454, 0.8825, 0.7], ["Zr", 0.0854, 0.4253, 0.8769], ["O", 0.0792, 0.252, 0.8767], ["Zr", 0.8664, 0.8074, 0.5579], ["O", 0.3122, 0.8115, 0.8934], ["O", 0.6935, 0.8432, 0.5319], ["O", 0.9197, 0.4957, 0.8792], ["O", 0.591, 0.6252, 0.4992], ["O", 0.9623, 0.6942, 0.5893], ["O", 0.554, 0.1871, 0.9371], ["O", 0.3827, 0.4482, 0.5221], ["Zr", 0.347, 0.7369, 0.5983], ["O", 0.8884, 0.8295, 0.8768], ["O", 0.7304, 0.7985, 0.7184], ["O", 0.8448, 0.6528, 0.6766], ["O", 0.7185, 0.606, 0.8649], ["O", 0.3694, 0.5865, 0.9109], ["Zr", 0.4639, 0.9855, 0.6681], ["O", 0.0422, 0.4661, 0.8144], ["Zr", 0.8668, 0.698, 0.7377], ["O", 0.7291, 0.2917, 0.6774], ["Zr", 0.0032, 0.2954, 0.6485], ["O", 0.193, 0.4695, 0.7568], ["O", 0.8091, 0.0147, 0.7007], ["O", 0.7052, 0.4148, 0.8276], ["Zr", 0.465, 0.551, 0.6644], ["Zr", 0.669, 0.4235, 0.8916], ["O", 0.277, 0.7138, 0.5445], ["O", 0.1431, 0.9932, 0.9369], ["Zr", 0.678, 0.7304, 0.6631], ["Zr", 0.9785, 0.2367, 0.5281], ["O", 0.5205, 0.6968, 0.695], ["O", 0.5148, 0.7371, 0.5786], ["O", 0.7244, 0.2501, 0.599], ["O", 0.0593, 0.4381, 0.688], ["O", 0.1457, 0.323, 0.5224], ["Zr", 0.7482, 0.2419, 0.8039], ["O", 0.3073, 0.669, 0.6622], ["Zr", 0.1911, 0.809, 0.6887], ["O", 0.2531, 0.4044, 0.851], ["O", 0.7007, 0.033, 0.597], ["O", 0.915, 0.3996, 0.9736], ["Zr", 0.9677, 0.0661, 0.7112], ["O", 0.8524, 0.0605, 0.9332], ["Zr", 0.9819, 0.5843, 0.6321], ["O", 0.5934, 0.8846, 0.6484], ["O", 0.2007, 0.0677, 0.8492], ["Zr", 0.2729, 0.9119, 0.8445], ["O", 0.6192, 0.1677, 0.4873], ["O", 0.1823, 0.4596, 0.9283], ["O", 0.6424, 0.1675, 0.8549], ["Zr", 0.6591, 0.1506, 0.55], ["Zr", 0.4648, 0.177, 0.8708], ["O", 0.9279, 0.1315, 0.6492], ["Zr", 0.9524, 0.6726, 0.8904], ["O", 0.7329, 0.7674, 0.6031], ["O", 0.1225, 0.6128, 0.8683], ["O", 0.5389, 0.6629, 0.787], ["Zr", 0.2261, 0.6729, 0.9163], ["Zr", 0.4625, 0.806, 0.7521], ["O", 0.3402, 0.1191, 0.5119], ["O", 0.4293, 0.453, 0.7902], ["O", 0.9407, 0.6762, 0.8231], ["Zr", 0.5001, 0.8906, 0.9195], ["O", 0.4152, 0.9242, 0.6038], ["O", 0.307, 0.3387, 0.5944], ["O", 0.1759, 0.6492, 0.9773], ["O", 0.9744, 0.5635, 0.7532], ["O", 0.5368, 0.9467, 0.7259], ["O", 0.7517, 0.6063, 0.7777], ["Zr", 0.9747, 0.9375, 0.9206], ["O", 0.6378, 0.5728, 0.6368], ["O", 0.5198, 0.3703, 0.6424], ["Zr", 0.697, 0.9517, 0.7503], ["O", 0.8661, 0.3703, 0.7756], ["Zr", 0.1004, 0.6443, 0.7921], ["Zr", 0.3, 0.3457, 0.7936], ["Zr", 0.9646, 0.8754, 0.8152], ["Zr", 0.6666, 0.7405, 0.8195], ["Zr", 0.5955, 0.8902, 0.581], ["O", 0.8194, 0.1694, 0.5243], ["O", 0.3942, 0.8948, 0.9726], ["O", 0.6329, 0.4533, 0.5677], ["Zr", 0.5838, 0.4862, 0.7755], ["O", 0.6063, 0.7942, 0.8779], ["O", 0.9089, 0.8789, 0.9768], ["O", 0.412, 0.5568, 0.602], ["O", 0.9696, 0.9343, 0.5812], ["O", 0.9806, 0.2354, 0.7174], ["O", 0.0595, 0.7707, 0.9264], ["O", 0.385, 0.1257, 0.639], ["Zr", 0.0474, 0.1423, 0.8227], ["O", 0.5606, 0.4692, 0.7139], ["O", 0.0035, 0.2632, 0.5879], ["O", 0.5901, 0.1192, 0.6781], ["O", 0.8782, 0.4376, 0.6306], ["O", 0.3937, 0.2209, 0.8178], ["O", 0.7534, 0.3012, 0.9162], ["O", 0.1288, 0.8143, 0.8256], ["Zr", 0.7106, 0.4043, 0.6275], ["Zr", 0.4647, 0.3923, 0.5752], ["O", 0.123, 0.2105, 0.9655], ["Zr", 0.3142, 0.2781, 0.6567], ["O", 0.8921, 0.2007, 0.8312], ["O", 0.0849, 0.9579, 0.6825], ["O", 0.9968, 0.0237, 0.7749], ["Zr", 0.1812, 0.1544, 0.9134], ["O", 0.1999, 0.8413, 0.6245], ["O", 0.528, 0.0146, 0.5405], ["Zr", 0.7078, 0.1394, 0.9137], ["O", 0.2109, 0.6878, 0.7417], ["O", 0.0667, 0.1179, 0.4946], ["O", 0.6627, 0.5226, 0.9443], ["O", 0.5855, 0.8718, 0.7934], ["O", 0.8003, 0.6517, 0.5315], ["Zr", 0.0984, 0.9797, 0.6144], ["O", 0.9956, 0.0033, 0.8593], ["O", 0.1309, 0.5577, 0.5034], ["O", 0.3965, 0.2584, 0.7148], ["O", 0.7317, 0.1018, 0.7724], ["O", 0.0855, 0.6705, 0.6732], ["O", 0.4287, 0.0066, 0.877], ["O", 0.5093, 0.3705, 0.8838], ["O", 0.6379, 0.9777, 0.9391], ["O", 0.3776, 0.3935, 0.9717], ["O", 0.2087, 0.0617, 0.5822], ["O", 0.3235, 0.45, 0.6786], ["O", 0.8006, 0.8439, 0.7923], ["Zr", 0.0305, 0.3793, 0.7517], ["Zr", 0.3539, 0.421, 0.9084], ["O", 0.619, 0.3095, 0.7637], ["O", 0.0063, 0.7851, 0.7559], ["O", 0.5593, 0.7486, 0.9558], ["Zr", 0.2061, 0.4558, 0.551], ["Zr", 0.1967, 0.549, 0.6983], ["O", 0.113, 0.4981, 0.6016], ["Zr", 0.7471, 0.1285, 0.6491], ["Zr", 0.3766, 0.0865, 0.5722], ["Zr", 0.6871, 0.6829, 0.9229], ["O", 0.1573, 0.2313, 0.6595], ["O", 0.9053, 0.3577, 0.4908], ["O", 0.1338, 0.2607, 0.7844], ["O", 0.5031, 0.225, 0.5675], ["Zr", 0.8638, 0.5076, 0.815], ["O", 0.333, 0.2291, 0.9088], ["O", 0.8465, 0.6722, 0.9408], ["Zr", 0.65, 0.6289, 0.5578], ["Zr", 0.5609, 0.2835, 0.705], ["O", 0.8992, 0.851, 0.4963]]}, "definitions": "The barrier for holes is the channel's valence edge less the insulator's, and that for electrons is the insulator's conduction edge less the channel's. By our own rule, the glass's valence edge passes over one filled level for every 20 anions, which in oxides usually puts it 0.2 to 0.7 eV under the highest, and with nitrogen can put it further. Its conduction edge passes over up to as many empty levels that are spread over fewer than ten atoms.", "run_times": ["r²SCAN and HSE06 on the channel's crystal in our DFT code (8 atoms): 28 s on 16 vCPUs (AMD EPYC).", "melt, quench and vibrations of the glass with PET-MAD, 6 runs (99 atoms): 888 to 1,535 s each on 4 vCPUs (AMD EPYC, Intel Xeon).", "r²SCAN relaxation of the glass in our DFT code, 6 runs (99 atoms): 70 to 394 s each on 16 vCPUs (AMD EPYC, Intel Xeon).", "levels of the glass in our DFT code, once with HSE06 and twice with dielectric-dependent PBE0, 6 runs (99 atoms): 195 to 486 s each on 16 vCPUs (AMD EPYC, Intel Xeon).", "melt and quench of the insulator on the channel with PET-MAD, 10 runs (238 atoms): 1,164 to 1,743 s each on 16 vCPUs (AMD EPYC).", "r²SCAN relaxation of the stack in our DFT code, 10 runs (238 atoms): 223 to 431 s each on 16 vCPUs (AMD EPYC, Intel Xeon)."]}